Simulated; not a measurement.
{"formula": "Y2ThRu3", "space_group": "P-3m1", "property": "Bader charges", "method": {"name": "r²SCAN, with Bader's analysis of the density", "program": "our DFT code", "known_error": "In our tests on over 100 crystals, our DFT code's and VASP's mean charges of an element differed by 0.01 e in the median, and by about 0.3 e at most, in perchlorates, where our DFT code's match a calculation with all the electrons."}, "notes": ["Sites are numbered by element in the order of the structure's list, and are given only where an element's atoms differ by 0.05 e or more.", "A Bader charge is not an oxidation state: in a salt it's usually smaller, and in an alloy it also counts how the atoms share the space.", "Our own script averages the atoms' charges, and gives any maximum of the density on a bond between two like atoms of a non-metal or metalloid to those atoms.", "Electrons between the atoms, as in an electride, count as an atom's unless the density has a maximum there.", "The values leave out spin–orbit coupling."], "values": {"mean_charges_e": {"Y": 1.55, "Th": 1.31, "Ru": -1.47}, "charges_of_unlike_sites_e": {"Ru1": -1.56, "Ru2": -1.43}, "mean_basin_volumes_Å3": {"Y": 14.3, "Th": 21.2, "Ru": 24.1}}, "structure": {"cell": {"a": 4.864, "c": 5.963}, "sites": [["Y", "2d", "1/3", "2/3", 0.3438], ["Th", "1a", 0, 0, 0], ["Ru", "1b", 0, 0, 0.5], ["Ru", "2d", "1/3", "2/3", 0.8418]], "relaxed_in": "r²SCAN", "starting_structure": "a calculated one from the Alexandria database"}, "ground_state": {"method": "r²SCAN", "program": "our DFT code", "energy_above_hull_meV_per_atom": 7, "magnetic_order": "none"}, "run_times": {"this_property": ["Our DFT code, r²SCAN single point with Bader charges (6 atoms, 900 k-points): 25 s on 4 vCPUs (Intel Xeon)."]}}